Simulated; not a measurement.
{"formula": "Sr2NiSbN", "space_group": "P4/mmm", "property": "Bader charges", "method": {"name": "r²SCAN, with Bader's analysis of the density", "program": "our DFT code", "known_error": "In our tests on over 100 crystals, our DFT code's and VASP's mean charges of an element differed by 0.01 e in the median, and by about 0.3 e at most, in perchlorates, where our DFT code's match a calculation with all the electrons."}, "notes": ["A Bader charge is not an oxidation state: in a salt it's usually smaller, and in an alloy it also counts how the atoms share the space.", "Our own script averages the atoms' charges, and gives any maximum of the density on a bond between two like atoms of a non-metal or metalloid to those atoms.", "Electrons between the atoms, as in an electride, count as an atom's unless the density has a maximum there.", "The values leave out spin–orbit coupling."], "structure": {"cell": {"a": 5.693, "c": 3.531}, "sites": [["Sr", "2e", 0, 0.5, 0.5], ["Ni", "1a", 0, 0, 0], ["Sb", "1c", 0.5, 0.5, 0], ["N", "1b", 0, 0, 0.5]], "relaxed_in": "r²SCAN", "starting_structure": "a calculated one from the Alexandria database"}, "values": {"mean_charges_e": {"Sr": 1.4, "Ni": 0.15, "Sb": -1.5, "N": -1.45}, "mean_basin_volumes_Å3": {"Sr": 19.1, "Ni": 19.0, "Sb": 41.6, "N": 15.8}}, "ground_state": {"method": "r²SCAN", "program": "our DFT code", "energy_above_hull_meV_per_atom": 65, "magnetic_order": "none"}, "run_times": {"this_property": ["Our DFT code, r²SCAN single point with Bader charges (5 atoms, 720 k-points): 18 s on 4 vCPUs (AMD EPYC)."]}}